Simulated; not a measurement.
{"formula": "Cs3Cu2I5", "space_group": "Pnma", "property": "the gap in a hybrid whose exact exchange follows the crystal's screening at every distance", "method": {"name": "a range-separated dielectric-dependent hybrid, starting from the crystal as relaxed in r²SCAN+rVV10", "program": "dft", "run_in": "DD-RSH-CAM with spin–orbit coupling", "in_general": "DD-RSH-CAM (Chen et al., 2018, Phys. Rev. Materials 2, 073803) has full exact exchange at short range, and at long range a share 1/ε∞, by r²SCAN. Elements beyond Ni bring spin–orbit coupling, except beside some lanthanides. Zero-point motion is omitted. On 37 semiconductors without O or Cu, at measured cells, its mean error was 0.16 eV, and plain HSE06's 0.22. Many oxides' gaps are 0.5 to 1 eV too wide. The DFT code gives the permittivity, the screening and the levels. Our own scripts fit the range, and find the band edges, taking levels between the k-mesh's points from a like hybrid of shorter range.", "caveats": ["In our tests DD-RSH-CAM gives Cu₂O its measured gap, but makes those of CuCl, CuBr and CuI 0.5 to 0.8 eV too wide."]}, "notes": ["In our tests DD-RSH-CAM gives Cu₂O its measured gap, but makes those of CuCl, CuBr and CuI 0.5 to 0.8 eV too wide."], "values": {"band_gap_by_DD-RSH-CAM_in_eV": 5.28, "excess_of_the_least_direct_gap_over_the_band_gap_by_DD-RSH-CAM_in_eV": 0, "electronic_permittivity_by_r²SCAN": 3.5, "inverse_range_of_the_screening_in_Å⁻¹": 1.16}, "structure": {"cell": {"a": 10.089, "b": 11.576, "c": 14.145}, "sites": [["Cs", "4c", 0.0887, 0.25, 0.0505], ["Cs", "8d", 0.0521, 0.5107, 0.3224], ["Cu", "4c", 0.2118, 0.25, 0.4548], ["Cu", "4c", 0.2409, 0.25, 0.6268], ["I", "4c", 0.1593, 0.25, 0.7938], ["I", "4c", 0.2957, 0.25, 0.2841], ["I", "4c", 0.4615, 0.25, 0.0116], ["I", "8d", 0.1938, 0.5589, 0.0497]], "relaxed_in": "r²SCAN+rVV10", "starting_structure": "a measured one from the Crystallography Open Database"}, "notes_on_the_results": {"notes": ["The DFT code calculated the crystal as relaxed in r²SCAN+rVV10, with no atom moved, and made its orbitals self-consistent in the dielectric-dependent hybrid DD-RSH-CAM. Here its share of exact exchange falls from 100% at short range to 28.6% at long range, and the rest is PBE's. The share is half way down when two electrons are 0.41 Å apart.", "The share at long range is the inverse of the electronic permittivity, which by perturbation theory in r²SCAN is 3.50, the mean of the principal values 3.41, 3.50 and 3.59.", "The inverse range, μ = 1.16 Å⁻¹, is fitted to the screening, as calculated at 3752 wavevectors in the random-phase approximation on r²SCAN's bands.", "Band gap in DD-RSH-CAM, with spin–orbit coupling: 5.28 eV, direct, at Γ. Without the coupling the band gap is 5.55 eV."]}, "run_times": {"this_calculation": ["r²SCAN DFPT permittivity and Born charges with their ground state (40 atoms, 12 k-points, further k-points of its own for the field's response): 1.7 min on 16 vCPUs (AMD EPYC).", "RPA@r²SCAN dielectric matrix at one q-point with its ground state (40 atoms, 1 k-point, 6,891 empty bands, 100 eV screening cutoff): 12 min on 16 vCPUs (AMD EPYC).", "DD-RSH-CAM single point (40 atoms, 4 k-points): 6.2 min on 32 vCPUs (AMD EPYC).", "r²SCAN+SOC single point with band energies (40 atoms, 4 k-points, with a search for the band edges over many further k-points): 74 s on 16 vCPUs (AMD EPYC).", "DD-RSH-CAM+SOC single point (40 atoms, 4 k-points): 2.0 h on 32 vCPUs (AMD EPYC).", "Together these used 71 vCPU-hours."]}}